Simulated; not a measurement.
{"formula": "BaPdSe2", "space_group": "Cmcm", "property": "relaxed structure and formation energy", "method": {"name": "r²SCAN+rVV10", "program": "dft", "known_error": "On compounds with a large volume per atom in our tests, it missed measured formation enthalpies by 0.06 eV per atom and volumes by 1.7% on average. Its competing phases and elements may have used any of our builds. Put on one zero, their energies agreed within 0.13 meV per atom in nine of ten, but about one magnetic run in fifty ended in another state."}, "notes": ["A learned potential took the relaxation's first steps, and DFT finished it. No distortion of lower symmetry was looked for, except any that an order of spins or orbitals brings, so the crystal may be unstable against one.", "The hull is built from a list of measured and predicted phases of these elements, in the same method. Most of those were relaxed by a learned potential and then loosely by DFT, which in a few left the potential's cell as it was.", "In our tests the cohesive energies of 22 transition metals missed by 0.4 eV per atom on average, and a compound carries its elements' errors in proportion.", "The formation energy is relative to bcc Ba, fcc Pd (ferromagnetic in r²SCAN+rVV10, unlike the real metal; the moments lower that metal by about 10 meV per Pd atom) and trigonal Se.", "Our list of phases has no other structure of this formula, so none was compared."], "caution": "Some of these results are doubtful; see the notes after them.", "values": {"formation_energy_eV_per_atom": -1.354, "energy_above_hull_meV_per_atom": 32, "cohesive_energy_eV_per_atom": 4.37, "band_gap_eV": 0.23, "gap_is_direct": true, "least_direct_gap_eV": 0.23, "density_g_per_cm3": 5.94, "volume_Å3_per_atom": 28.09, "magnetic_order": "none", "dimensions_of_bonding": 3, "is_polar": false, "nearest_neighbours_Å": {"Pd–Se": 2.49, "Ba–Se": 3.25}, "neighbours": {"Ba": "8 Se (2 at 3.25, 2 at 3.31 and 4 at 3.45 Å) [BaSe₈ cube]", "Pd": "4 Se at 2.49 Å and 2 Pd at 2.87 Å [PdSe₄ square, angles 86 to 94°]", "Se": "2 Pd at 2.49 Å (70° apart) and 4 Ba (1 at 3.25, 1 at 3.31 and 2 at 3.45 Å)"}, "lowest_mixture_of_other_formulas": [{"formula": "BaSe", "space_group": "Fm-3m", "share_of_atoms": 0.5, "formation_energy_eV_per_atom": -2.395, "structure_is_from": "the Materials Project"}, {"formula": "PdSe", "space_group": "P4_2/m", "share_of_atoms": 0.5, "formation_energy_eV_per_atom": -0.378, "structure_is_from": "the Materials Project"}], "energy_above_that_mixture_meV_per_atom": 32}, "structure": {"cell": {"a": 7.083, "b": 11.057, "c": 5.739}, "sites": [["Ba", "4c", 0, 0.3513, 0.25], ["Pd", "4a", 0, 0, 0], ["Se", "8g", 0.2401, 0.1004, 0.25]], "relaxed_in": "r²SCAN+rVV10", "before_relaxation": {"source": "a calculated one from the Alexandria database", "space_group": "Cmcm", "cell": {"a": 7.169, "b": 11.198, "c": 5.88}, "sites": [["Ba", "4c", 0, 0.3505, 0.25], ["Pd", "4a", 0, 0, 0], ["Se", "8g", 0.239, 0.0981, 0.25]]}}, "notes_on_the_results": {"notes": ["With a gap as narrow as this crystal's, r²SCAN+rVV10 can put the wrong valley lowest, as it does in Ge.", "Through its 8 Se, Ba shares faces with 2 Ba, edges with 6 Ba and 6 Pd, and corners with 4 Ba and 4 Pd. Through its 4 Se, Pd shares edges with 6 Ba and 2 Pd, and corners with 4 Ba.", "The relaxed crystal is itself among the listed phases, one built by analogy with a form of BaPdS₂.", "No moments survive from a start with parallel spins.", "The band gap is direct, at Γ. The valence bands are as high at a point near k = (0, 0.44, 0), to within 0.01 eV. Here k is in the reciprocal axes of the conventional cell.", "In r²SCAN+rVV10, a gap as narrow as this crystal's is often half the real one, or less."]}, "run_times": {"relaxation_and_ground_state": ["The learned potential PET-MAD, first guess at the structure, which DFT may not use (8 atoms): 8 s on 4 vCPUs (AMD EPYC).", "r²SCAN+rVV10 single point, 5 runs (8 atoms): from 9 s (75 k-points, light settings) to 21 s (256 k-points) on 4 vCPUs (AMD EPYC), summing to 78 s.", "r²SCAN+rVV10 relaxation (8 atoms, 96 k-points, 4 steps): 10 s on 16 vCPUs (AMD EPYC).", "r²SCAN+rVV10 single point with band energies (8 atoms, 96 k-points, bands at 115 k-points): 9 s on 16 vCPUs (AMD EPYC).", "r²SCAN+rVV10 single point with band energies (8 atoms, 96 k-points, bands at 11 k-points): 10 s on 4 vCPUs (AMD EPYC).", "Together these used 11 vCPU-minutes."]}}